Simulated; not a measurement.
{"formula": "La2Pt4AuSb3", "space_group": "P-4m2", "property": "Bader charges", "method": {"name": "r²SCAN, with Bader's analysis of the density", "program": "our DFT code", "known_error": "In our tests on over 100 crystals, our DFT code's and VASP's mean charges of an element differed by 0.01 e in the median, and by about 0.3 e at most, in perchlorates, where our DFT code's match a calculation with all the electrons."}, "notes": ["Sites are numbered by element in the order of the structure's list, and are given only where an element's atoms differ by 0.05 e or more.", "A Bader charge is not an oxidation state: in a salt it's usually smaller, and in an alloy it also counts how the atoms share the space.", "Our own script averages the atoms' charges, and gives any maximum of the density on a bond between two like atoms of a non-metal or metalloid to those atoms.", "Electrons between the atoms, as in an electride, count as an atom's unless the density has a maximum there.", "The values leave out spin–orbit coupling."], "structure": {"cell": {"a": 4.64, "c": 10.428}, "sites": [["La", "2g", 0, 0.5, 0.247], ["Pt", "1a", 0, 0, 0], ["Pt", "1b", 0.5, 0.5, 0], ["Pt", "2g", 0, 0.5, 0.6269], ["Au", "1c", 0.5, 0.5, 0.5], ["Sb", "1d", 0, 0, 0.5], ["Sb", "2g", 0, 0.5, 0.8723]], "relaxed_in": "r²SCAN", "starting_structure": "a calculated one from the Alexandria database"}, "values": {"mean_charges_e": {"La": 1.69, "Pt": -1.0, "Au": -0.4, "Sb": 0.34}, "charges_of_unlike_sites_e": {"Sb1": 0.3, "Sb2": 0.36}, "mean_basin_volumes_Å3": {"La": 22.6, "Pt": 23.6, "Au": 21.5, "Sb": 21.2}}, "ground_state": {"method": "r²SCAN", "program": "our DFT code", "energy_above_hull_meV_per_atom": 29, "magnetic_order": "none"}, "run_times": {"this_property": ["Our DFT code, r²SCAN single point with Bader charges (10 atoms, 384 k-points): 47 s on 4 vCPUs (AMD EPYC)."]}}